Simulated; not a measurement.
{"property": "capture of carriers at a defect's level", "host": "rutile SnO₂", "formula": "SnO2", "space_group": "P4_2/mnm", "defect": "vanadium (V, which isn't a vacancy) on a site of Sn", "symbol": "V_Sn", "level": "(0/-1)", "series": ["Capture at the levels of V_Sn in rutile SnO₂", "Capture at the (0/-1) level of V_Sn in rutile SnO₂, alone and with a neighbouring defect", "Capture at the (0/-1) level of defects on a site of Sn in rutile SnO₂", "Capture at the (0/-1) level of V on a cation's site, in several hosts"], "method": "Every value is calculated by DFT, and not measured, in our plane-wave PAW DFT code. Each is under its method's name: the screened hybrid HSE06; DD-r²SCAN, which is r²SCAN with a share of 1/ε∞ = 0.243 of unscreened exact exchange; the middle-range hybrid HISS; or plain r²SCAN, whose gap is too narrow. The cell has 120 sites, on r²SCAN's lattice, with one mean-value k-point and smooth cutoffs centred on 510 eV (HSE06 and HISS) and 540 eV (DD-r²SCAN and r²SCAN). Each charge's start came from a search of many sites, shapes and spins in r²SCAN and HSE06. HSE06 relaxed those starts. To find two states that a downhill path joins, one charge's structure is then given the other charge and relaxed. Each method relaxed both states at those spins, and followed each along the line through the minima, with closed shells kept unpolarised. Lower electronic states were searched for at both minima's structures, and not at the other points. The points take a looser SCF tolerance than the default, which moved a test's energy by under 0.2 meV. Where the carrier leaves its orbital on the defect, the difference of the two curves is extended as a straight line. Levels have Kumagai and Oba's correction (Phys. Rev. B 89, 195205), and count from that method's own band edges. The ions beyond the cell are added, as a second vibration that a point charge displaces, to the relaxation energies, Huang–Rhys factors, light, barriers and cross-sections. Cross-sections follow Alkauskas, Yan and Van de Walle (Phys. Rev. B 90, 075202), on each method's anharmonic curves. All take HSE06's electron–phonon coupling with the bands within 26 meV of the edge, uncorrected for the cell's charge, and a point charge's Sommerfeld factor at HSE06's harmonic mean mass. That analysis is by our own code. There is no spin–orbit coupling, dispersion term, vibrational entropy or narrowing of the gap by vibrations.", "lab_check": {"result": "This kind missed most of the marks that were set before it was compared with measurements. Only its levels passed. The figures are HSE06's, mostly for Si, Ge and GaN, and no gate oxide or silicon nitride was checked.", "levels": "Passed in HSE06 and DD-r²SCAN, and missed in the other two. 55 of 57 were found, and missed by 0.13 eV on average (10% of the gap), and by up to 0.67. DD-r²SCAN's missed by 0.13, HISS's by 0.18 and r²SCAN's by 0.28. Differences within a host missed by 0.14 eV, which is 90% of their mean size, though those over 0.2 eV had the right sign in 93% of pairs. The only three in oxides (Ga₂O₃ and ZnO) were all about 0.4 eV too shallow (34 to 71% of their depth). HSE06's gaps of GaN and AlN are 8% too narrow, and the other hybrids' 5 to 16% too wide. Oxides' gaps may be further off.", "relaxation_energies": "Missed. 20 were too large by 0.17 eV on average (53% of the measured mean), as an offset and not a factor, and the other hybrids' were larger still. In GaN about 0.07 eV of that comes from how the measured ones are defined. Changes within a host were good to 28%, and those over 0.1 eV had the right sign in 96% of pairs. Ten phonon energies were 37% too low, largely as they leave out the ions beyond the cell.", "light": "Missed. All 16 energies were too low, by 0.45 eV on average (17%; DD-r²SCAN's missed by 12% and HISS's by 11%) and by up to 1.3 in ZnO, though changes over 0.2 eV within a host all had the right sign. Ten widths in GaN were within 11% on average, but their order was unreliable.", "cross_sections": "Missed badly. 30 of 44 got a value. The 16 that release under three times their relaxation energy were off by a median factor of 10, and by up to 10⁵. The other 14 were off by a median factor of about 6,000, and by up to 10¹⁰ or more, nearly all too low, as were all 7 at attractive centres.", "barriers": "Missed. The cross-sections' own had a value for only 11, which missed by 0.02 eV on average, or as much as their size. Of the 16 classical barriers on the curves, 8 were under 0.1 eV, and the rest were 0.12 to 2.3 eV. So a high barrier or a small cross-section here doesn't show that the real capture is slow."}, "known_error": "A random sample, of 69 levels of 25 defects, was repeated in HSE06 in a cell about twice as large, at one k-point. In gaps over 2 eV the levels moved by 0.3% of the gap on average, the relaxation energies by 1.5% of their mean and the barriers by 5% of theirs. In narrower gaps those were 1.3%, 7% and 27%, the last mostly in a few cases. Cross-sections typically moved under twofold, but at worst by over 10⁵ (in Ge). By the later, fuller set of those repeats, about one in nine distances between the minima, and one in seven Huang–Rhys factors, moved by 10% or more. Searching 26 crossings in all coordinates changed their barriers by about 20% of their mean, and lowered 5 by over 0.1 eV. In a small cell, VASP's HSE06 repeated 172 sums of the two relaxation energies to 0.3% of their mean in the wider gaps, and to 0.5% in the narrower. In one more it ended in another electronic state, and was 55% higher. A barrier that rests on an extended curve is rough. Searching 47 defects again, with three times the random moves, found a state that was over 0.1 eV lower at 5 of their 154 stable charges (3%), all in oxides.", "definitions": "Q is the mass-weighted distance along the straight line from the higher charge's minimum (x = 0) to the lower's (x = 1). A charge's relaxation energy is its energy at the other's structure above its own minimum. Its phonon energy is from the cell's curvature along Q about that minimum, and its Huang–Rhys factor counts the phonons in its relaxation. A barrier on the curves is the least classical energy at which the two states meet, with the carrier at its band's edge. Tunnelling or a crossing off the line can make a real activation energy far lower, and a repulsive centre's field adds to it. Marcus's is (released − λ)²/4λ, for the mean relaxation energy λ, where the two are within twofold. A capture is inverted if it releases more than the final charge's relaxation energy. Light's energies are vertical ones, between the level and that band's edge. They're given where they lie in the gap and both charges keep the carrier on the defect, and don't show that it glows. A width is at half height, for a Gaussian. It takes one vibration along the line for all those in the cell, and so is narrower than they would give wherever soft and stiff ones both take part. A cross-section is for direct capture by many phonons alone, into one final structure, and is the coefficient over √(3kT/m), with the density-of-states mass. It leaves out capture through excited or hydrogen-like states, other vibrations, Auger capture and light, so a real one can be far larger. The carrier is taken to be in its band, though many oxides trap holes by themselves. A host's atom between the sites, with an empty site beside it, has sometimes just swung aside by about 1 Å, with its bonds whole. A small v is a vacancy.", "notes_with_values_in_HSE06_unless_they_name_another_method": ["Some of these results are doubtful; see the notes after them."], "band_gap_eV": {"HSE06": 2.86, "DD-r²SCAN": 3.99, "HISS": 4.05, "r²SCAN": 1.78}, "level_above_valence_band_eV": {"HSE06": 2.75, "DD-r²SCAN": 3.0, "HISS": 2.89, "r²SCAN": 2.31}, "distance_between_the_minima_u½Å": {"HSE06": 1.04, "DD-r²SCAN": 1.08, "HISS": 1.11, "r²SCAN": 0.97}, "longest_move_of_an_atom_Å": {"HSE06": 0.08, "DD-r²SCAN": 0.09, "HISS": 0.09, "r²SCAN": 0.07}, "part_of_each_relaxation_energy_from_ions_beyond_the_cell_eV": 0.28, "states": [{"charge": 0, "net_spin_μB": 1, "structure_in_HSE06": "One V lies on a 6-fold site of Sn, with 6 O at 1.95 to 1.97 Å.", "relaxation_energy_eV": {"HSE06": 0.87, "DD-r²SCAN": 0.93, "HISS": 0.99, "r²SCAN": 0.76}, "phonon_energy_meV": {"HSE06": 69, "DD-r²SCAN": 70, "HISS": 72, "r²SCAN": 66}, "Huang_Rhys_factor": {"HSE06": 12.0, "DD-r²SCAN": 13.0, "HISS": 13.0, "r²SCAN": 11.0}}, {"charge": -1, "net_spin_μB": 2, "structure_in_HSE06": "One V lies on a 6-fold site of Sn, with 6 O at 2.02 to 2.04 Å.", "relaxation_is_a_rough_one_from_an_extended_curve_in": "r²SCAN", "relaxation_energy_eV": {"HSE06": 0.87, "DD-r²SCAN": 0.93, "HISS": 0.99, "r²SCAN": 0.6}, "phonon_energy_meV": {"HSE06": 67, "DD-r²SCAN": 68, "HISS": 69, "r²SCAN": 64}, "Huang_Rhys_factor": {"HSE06": 12.0, "DD-r²SCAN": 13.0, "HISS": 14.0, "r²SCAN": 8.5}}], "electron_capture": {"reaction": "V_Sn(0) + e⁻ → V_Sn(-1)", "centre": "neutral", "energy_released_eV": {"HSE06": 0.11, "DD-r²SCAN": 0.99, "HISS": 1.16, "r²SCAN": -0.53}, "barrier_on_the_curves_eV": {"DD-r²SCAN": 0.0, "HISS": 0.01}, "Marcus's_barrier_eV": {"HSE06": 0.17, "DD-r²SCAN": 0.0, "HISS": 0.01, "r²SCAN": 0.54}, "emitted_light_eV": {"DD-r²SCAN": 0.06, "HISS": 0.16}, "absorbed_light_that_frees_the_carrier_eV": {"HSE06": 0.98, "DD-r²SCAN": 1.92, "HISS": 2.15, "r²SCAN": 0.23}, "doubts_on_the_cross_section": "The coupling along the line is very weak, as it is where symmetry forbids it, so other vibrations, or a band just past the edge, may carry the capture.", "direct_multiphonon_cross_section_at_300_K_cm²": {"HSE06": 2.1e-24, "DD-r²SCAN": 8e-22, "HISS": 7.4e-22}, "its_range_among_the_hybrids_in_decades": 2.6, "in_HSE06": {"coupling_eV_per_u½Å": 0.0, "coupling_taken_at": "V_Sn(-1)", "Sommerfeld_factor_at_300_K": 1.0, "coefficient_at_300_K_cm³_per_s": 5e-17, "cross_section_cm²": {"150 K": "under 1e-24", "450 K": 4.9e-24}, "its_activation_energy_near_300_K_eV": 0.05}}, "hole_capture": {"reaction": "V_Sn(-1) + h⁺ → V_Sn(0)", "centre": "attractive", "energy_released_eV": {"HSE06": 2.75, "DD-r²SCAN": 3.0, "HISS": 2.89, "r²SCAN": 2.31}, "Marcus's_barrier_eV": {"HSE06": 1.01, "DD-r²SCAN": 1.14, "HISS": 0.91, "r²SCAN": 0.98}, "emitted_light_eV": {"HSE06": 1.88, "DD-r²SCAN": 2.06, "HISS": 1.9, "r²SCAN": 1.55}, "its_width_at_0_K_eV": {"HSE06": 0.58, "DD-r²SCAN": 0.6, "HISS": 0.62, "r²SCAN": 0.54}, "absorbed_light_that_frees_the_carrier_eV": {"DD-r²SCAN": 3.93, "HISS": 3.89}, "doubts_on_the_cross_section": "In HSE06 the capture releases over three times its relaxation energy, where one vibration gives far too little, and other routes usually take over. The coupling along the line is very weak, as it is where symmetry forbids it, so other vibrations, or a band just past the edge, may carry the capture. An attractive centre often captures much faster through its hydrogen-like states.", "direct_multiphonon_cross_section_at_300_K_cm²": {"HSE06": "under 1e-24", "DD-r²SCAN": "under 1e-24", "HISS": "under 1e-24", "r²SCAN": 2.8e-24}, "in_HSE06": {"coupling_eV_per_u½Å": 0.0002, "coupling_taken_at": "V_Sn(0)", "Sommerfeld_factor_at_300_K": 17.0}}, "agreement_between_methods": {"the_level_lies": {"in the gap's upper half": "HSE06, DD-r²SCAN and HISS", "outside the gap": "r²SCAN"}, "the_lower_barrier_on_the_curves_is": {"the electron's": "HSE06, DD-r²SCAN, HISS and r²SCAN"}, "the_electron's_capture_is": {"not inverted": "HSE06 and r²SCAN", "inverted": "DD-r²SCAN and HISS"}, "the_hole's_capture_is": {"inverted": "HSE06, DD-r²SCAN, HISS and r²SCAN"}, "range_of_λ_among_the_hybrids_as_percent_of_its_mean": 13}, "atoms_in_HSE06": {"orbital_that_takes_the_carrier": "By Löwdin's projections at x = 0.5 and one k-point, which can make like atoms differ, it has 80% on V1 (mostly d), and 0% on the half of the atoms that is furthest from the defect.", "bonds_and_near_distances_that_change_most_Å_from_0_to_-1": ["V1–O1 1.945 → 2.024", "O6–V1 1.967 → 2.045", "O5–V1 1.967 → 2.045", "O4–V1 1.967 → 2.045", "O3–V1 1.967 → 2.044", "O2–V1 1.950 → 2.024"], "columns": "atom | place at x = 0, in Å from the defect's middle | move to x = 1, in Å | moments at x = 0 and 1, in μB | Bader charges likewise", "nearest_atoms": ["V1 | 0.00 0.00 0.00 | 0.00 0.00 0.00 | 0.97 1.82 | 2.33 2.05", "O1 | -1.38 -1.37 0.00 | -0.06 -0.05 0.00 | -0.01 0.01 | -1.26 -1.30", "O2 | 1.38 1.38 0.00 | 0.06 0.05 0.00 | -0.01 0.01 | -1.26 -1.30", "O3 | -0.89 0.89 1.51 | -0.02 0.03 0.07 | 0.00 0.02 | -1.26 -1.31", "O4 | 0.89 -0.89 -1.51 | 0.02 -0.03 -0.07 | 0.00 0.02 | -1.26 -1.31", "O5 | 0.89 -0.89 1.51 | 0.02 -0.03 0.07 | 0.00 0.02 | -1.26 -1.31", "O6 | -0.89 0.89 -1.51 | -0.03 0.03 -0.07 | 0.00 0.02 | -1.26 -1.31"]}, "curves_in_HSE06": {"columns": "x | Q in u½Å | the cell's energy in eV above its own minimum, of V_Sn(0) | of V_Sn(-1). Brackets mark a point that the curve leaves out, as one charge's electrons are changing their state there or before it, and a dash one that wasn't obtained.", "points": ["-1.96 | -2.04 | 2.612 | –", "-1.46 | -1.52 | 1.410 | –", "-0.97 | -1.01 | 0.609 | –", "-0.48 | -0.50 | 0.146 | (1.114)", "0.00 | 0.00 | 0.000 | 0.588", "0.25 | 0.26 | 0.038 | 0.329", "0.50 | 0.52 | 0.151 | 0.145", "0.75 | 0.78 | 0.337 | 0.036", "1.00 | 1.04 | 0.593 | 0.000", "1.49 | 1.55 | 1.293 | 0.138", "2.03 | 2.11 | 2.341 | 0.596", "2.58 | 2.69 | 3.718 | 1.395", "3.17 | 3.30 | 5.482 | 2.595"]}, "host_crystal": {"primitive_cell_Å": ["0.0000 0.0000 3.2007", "4.7596 0.0000 0.0000", "0.0000 4.7596 0.0000"], "supercell_matrix": [[-2, 2, -1], [2, -1, -2], [-2, -2, 1]], "nearest_image_Å": 12.4, "means_over_directions_in_r²SCAN": {"optical_permittivity": 4.12, "static_permittivity": 11.2, "mean_longitudinal_optical_phonon_meV": 79}, "masses_of_one_band_and_valley_in_HSE06": {"electron": {"density_of_states": 0.23, "harmonic_mean": 0.23}, "hole": {"density_of_states": 1.4, "harmonic_mean": 1.4}}}, "notes_on_the_results": {"notes_with_values_in_HSE06_unless_they_name_another_method": ["In r²SCAN the level lies outside the gap, so one of the two charges would give up its carrier to a band."]}, "run_times": ["HSE06 relaxation and search for lower electronic states in our DFT code, 3 runs (120 atoms): 24 to 34 s each on one H100.", "HSE06 in our DFT code: both charges' relaxations, the points of both curves, and the searches for lower electronic states (120 atoms): 177 s on one H100.", "HSE06 relaxation of the perfect supercell, and band edges in the primitive cell, in our DFT code (120 atoms): 16 s on one H200.", "HSE06 electron–phonon couplings with the band edges in our DFT code (120 atoms): 139 s on one H100.", "DD-r²SCAN in our DFT code: both charges' relaxations, the points of both curves, and the searches for lower electronic states (120 atoms): 223 s on one H100.", "DD-r²SCAN relaxation of the perfect supercell, and band edges in the primitive cell, in our DFT code (120 atoms): 12 s on one H200.", "HISS in our DFT code: both charges' relaxations, the points of both curves, and the searches for lower electronic states (120 atoms): 223 s on one H100.", "HISS relaxation of the perfect supercell, and band edges in the primitive cell, in our DFT code (120 atoms): 22 s on one H200.", "r²SCAN in our DFT code: both charges' relaxations, the points of both curves, and the searches for lower electronic states (120 atoms): 778 s on 32 vCPUs (AMD EPYC 9755).", "r²SCAN relaxation of the perfect supercell, and band edges in the primitive cell, in our DFT code (120 atoms): 14 s on 32 vCPUs (Intel Xeon)."]}